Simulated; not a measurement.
{"formula": "AlPO4", "space_group": "P2_1", "property": "orbital make-up of the electronic states", "method": {"name": "r²SCAN, with Löwdin's projections of the states", "program": "our DFT code", "known_error": "In our tests on 61 crystals, our DFT code and VASP agreed within 0.05 eV on a centre and 1 point on a share nine times in ten, but another choice of orbitals often changes a share by 10 to 60% of itself, and typically moves a centre by 0.1 eV, or by 0.3 for an early metal's d and 0.7 for a metal's p."}, "notes": ["Our DFT code projects the states on free atoms' orbitals, made orthogonal by Löwdin's method, and our own script averages over energy, so counts and shares are approximate.", "A shell's centre is the mean energy of the middle 80% of its filled states, over all its element's atoms, and its marks are the means around their 10% and 90% points. Its count includes its share of the bonds, so a formally empty shell has one too.", "What a shell has below the lowest energy that is counted, as in the 2s bands of N, O and F, is left out, so its count can be short.", "Energies are from the valence-band top, and states are counted down to −12 eV. A shell may have gaps between its marks, so its centre is a mean and needn't be a level. Weight in a distant band can pull a mark far out, and the centre too.", "The shares of the highest filled and the lowest empty state are means over any states that are degenerate with them. Those within 0.3 eV can differ, since a flatter band nearby can outweigh that state.", "The remaining notes are on the crystal's structure and ground state.", "A real form can lie above another if it is made at high pressure or temperature. DFT can also misrank two forms, as r²SCAN puts rutile above anatase, and hcp Co above bcc.", "The gap in r²SCAN is typically 20 to 30% too narrow, by our tests."], "caution": "Some of these results are doubtful; see the notes after them.", "structure": {"cell": {"a": 4.982, "b": 8.299, "c": 5.09, "beta": 119.03}, "sites": [["Al", "2a", 0.0743, 0, 0.3319], ["P", "2a", 0.2536, 0.6258, 0.3234], ["O", "2a", 0.0687, 0.5162, 0.418], ["O", "2a", 0.1501, 0.7994, 0.308], ["O", "2a", 0.203, 0.5718, 1.0158], ["O", "2a", 0.4049, 0.1149, 0.4502]], "relaxed_in": "r²SCAN", "starting_structure": "a calculated one from the Materials Project"}, "values": {"filled_shells": {"Al 3p": {"electrons_per_atom": 0.7, "centre_eV": -4.38, "lower_mark_eV": -7.5, "upper_mark_eV": -1.4}, "P 3p": {"electrons_per_atom": 1.1, "centre_eV": -5.2, "lower_mark_eV": -6.6, "upper_mark_eV": -2.3}, "O 2p": {"electrons_per_atom": 5.1, "centre_eV": -2.69, "lower_mark_eV": -6.7, "upper_mark_eV": -0.4}}, "shares_within_0.3_eV_of_the_valence_band_top_percent": {"O 2p": 98, "the rest": 1}, "shares_within_0.3_eV_of_the_conduction_band_bottom_percent": {"Al 3p": 8, "O 2p": 2, "P 3p": 1, "the rest": 89}, "shares_of_the_highest_filled_state_percent": {"O 2p": 99, "the rest": 1}, "shares_of_the_lowest_empty_state_percent": {"O 2p": 1, "the rest": 99}}, "ground_state": {"method": "r²SCAN", "program": "our DFT code", "energy_above_hull_meV_per_atom": 10, "magnetic_order": "none"}, "notes_on_the_results": {"notes": ["The rest of the states lies in shells that aren't named, such as most elements' outer s, or in no orbital, as between the atoms. At the conduction-band bottom it is so large that the named shells are a poor description.", "The remaining notes are on the crystal's structure and ground state.", "The crystal lies 10 meV per atom above another structure of this formula, a measured one (COD 9010367) in space group P3_121."]}, "run_times": {"this_property": ["Our DFT code, r²SCAN single point with density of states (12 atoms, 108 k-points, 1,183-point k-mesh for the density of states): 33 s on 16 vCPUs (AMD EPYC)."]}}